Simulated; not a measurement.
{"formula": "Mn5SnO12", "space_group": "C2/m", "property": "band gap and magnetic moments under pressure", "method": {"name": "r²SCAN+U+rVV10 (U = 1.7 eV on Mn), from cells of slightly less and more volume with the shape and atoms relaxed, at 0 K", "program": "dft", "known_error": "In our tests of r²SCAN on nine mostly stiff crystals without moments, the gap's dE/d ln V was on average 1.0 eV from the measured one and its dE/dP 7 meV per GPa, though a soft crystal's error per GPa can be many times that, and those tests say nothing of a magnet's slopes."}, "notes": ["Its molecules, chains or layers are only weakly bound to one another, so the modulus, and any slope per GPa, is rough.", "The slopes leave out spin–orbit coupling, which can change them.", "The remaining notes are on the crystal's structure and ground state.", "In our tests on oxides, the gap in r²SCAN with a U missed measured ones by 0.5 eV on average, and was about as often too wide as too narrow.", "r²SCAN+U+rVV10 can choose the wrong magnetic order, or give one to a crystal that really has none."], "values": {"gap_slope_with_pressure_meV_per_GPa": -30.1, "gap_slope_with_log_volume_eV": 1.34, "least_direct_gap_slope_with_log_volume_eV": null, "log_moment_slope_with_log_volume": 0.11, "hydrostatic_bulk_modulus_GPa": 44.5}, "structure": {"cell": {"a": 5.066, "b": 8.775, "c": 8.939, "beta": 100.89}, "sites": [["Mn", "2a", 0, 0, 0], ["Mn", "4g", 0, 0.3331, 0], ["Mn", "4h", 0, 0.1667, 0.5], ["Sn", "2d", 0, 0.5, 0.5], ["O", "4i", 0.1824, 0, 0.6121], ["O", "4i", 0.3687, 0, 0.1058], ["O", "8j", 0.1319, 0.1666, 0.8955], ["O", "8j", 0.2149, 0.3225, 0.6121]], "relaxed_in": "r²SCAN+U+rVV10 (U = 1.7 eV on Mn)", "starting_structure": "a calculated one from the Alexandria database"}, "ground_state": {"method": "r²SCAN+U+rVV10", "program": "dft", "energy_above_hull_meV_per_atom": 140, "band_gap_eV": 1.94, "band_gap_with_spin_orbit_eV": 1.94, "magnetic_order": "ferromagnetic"}, "notes_on_the_results": {"notes": ["With 2% less and more volume (steps of 0.02 in ln V), and the shape and atoms relaxed, in the same magnetic order, the pressure changes by +1.00 and −0.78 GPa, which is a bulk modulus of 44.5 GPa. Each 1% of volume changes a by 0.05%, b by 0.05% and c by 0.87%, and the angles too.", "The r²SCAN+U+rVV10 gap changes by −29 meV when squeezed and by +25 meV when stretched, so dE/d ln V is 1.34 eV and dE/dP is −30.1 meV per GPa.", "The least direct gap is given no slope, since the cell folds the bands of a smaller one.", "The integral of the spin density's size, which is 0.94 μB per atom, changes by −0.22% when squeezed and by +0.22% when stretched, so d ln m/d ln V is 0.11. The net moment doesn't change."]}, "run_times": {"this_property": ["r²SCAN+U+rVV10 relaxation in a fixed cell, 7 runs (18 atoms, 245 k-points, spin-polarised): from 21 s (1 step) to 2.6 min (4 steps) on 16 vCPUs (AMD EPYC), summing to 8.7 min.", "r²SCAN+U+rVV10 single point with band energies, 3 runs (18 atoms, 245 k-points, spin-polarised): from 22 s (bands at 40 k-points) to 32 s (bands at 61 k-points) on 16 vCPUs (AMD EPYC), summing to 76 s.", "Together these used 2.7 vCPU-hours."]}}